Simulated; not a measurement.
{"formula": "C24H18N4O6PdS2", "space_group": "P-1", "property": "refractive index and optical absorption", "method": {"name": "r²SCAN+rVV10 by independent particles, moved to HSE06's gap, without excitons, local fields, phonons or spin–orbit coupling", "program": "dft", "known_error": "In our tests on three crystals of molecules or rare-gas atoms the refractive index was 6 to 9% too high, partly because their relaxed cells are denser than the measured ones."}, "notes": ["If this gap lies between the filled and the empty d levels of Pd, excitations within that shell can absorb light far below it.", "The onsets rest on HSE06's gap, which is too narrow in such crystals, and leave out excitons, which lower a real edge and so take back much of that error, or reverse it. In our two tests, that gap lay 0.3 and 0.4 eV above the measured edge of absorption.", "Coordinates of k are in the reciprocal axes of the conventional cell.", "The remaining notes are on the crystal's structure and ground state.", "In a crystal of molecules, the gap in r²SCAN+rVV10 was typically 35 to 45% narrower than by G₀W₀ in our tests."], "structure": {"cell": {"a": 8.027, "b": 8.139, "c": 9.792, "alpha": 89.77, "beta": 74.79, "gamma": 73.15}, "sites": [["N", "2i", 0.1297, 0.7888, 0.0806], ["N", "2i", 0.2102, 0.9469, 0.823], ["H", "2i", 0.0737, 0.3221, 0.9093], ["H", "2i", 0.0713, 0.1932, 0.5406], ["H", "2i", 0.0857, 0.4067, 0.1818], ["H", "2i", 0.1873, 0.3859, 0.6618], ["H", "2i", 0.271, 0.0039, 0.3286], ["H", "2i", 0.3447, 0.8842, 0.0747], ["H", "2i", 0.3873, 0.3808, 0.2223], ["H", "2i", 0.4977, 0.6088, 0.4266], ["H", "2i", 0.482, 0.3732, 0.8328], ["Pd", "1a", 0, 0, 0], ["C", "2i", 0.0578, 0.6587, 0.1092], ["C", "2i", 0.1475, 0.5095, 0.1601], ["C", "2i", 0.2095, 0.1958, 0.5005], ["C", "2i", 0.2744, 0.3035, 0.5689], ["C", "2i", 0.2916, 0.7765, 0.1011], ["C", "2i", 0.3144, 0.4962, 0.1828], ["C", "2i", 0.3212, 0.089, 0.3804], ["C", "2i", 0.3627, 0.9981, 0.8014], ["C", "2i", 0.3873, 0.6318, 0.1532], ["C", "2i", 0.442, 0.7932, 0.6029], ["C", "2i", 0.4518, 0.3091, 0.5188], ["C", "2i", 0.497, 0.0962, 0.3285], ["O", "2i", 0.0885, 0.8598, 0.6287], ["O", "2i", 0.2301, 0.6363, 0.7667], ["O", "2i", 0.3802, 0.1056, 0.8795], ["S", "2i", 0.224, 0.7986, 0.7037]], "relaxed_in": "r²SCAN+rVV10", "starting_structure": "a measured one from the Crystallography Open Database"}, "values": {"refractive_index_at_long_wavelengths": 1.79, "electronic_permittivity": 3.19, "refractive_index_at_589_nm": 1.83, "refractive_index_at_589_nm_by_polarisation": {"at 25° from c": 1.72, "at 43° from b": 1.82, "at 18° from a": 1.94}, "birefringence_at_long_wavelengths": 0.198, "birefringence_at_589_nm": 0.22, "abbe_number": 24, "onset_of_direct_absorption_at_1_per_μm_eV": 4.29, "onset_above_band_gap_eV": 0.0, "onset_of_direct_absorption_at_10_per_μm_eV": 4.95, "direct_absorption_at_589_nm_per_μm": 0, "efficiency_of_an_ideal_solar_cell_0.5_μm_thick_by_direct_absorption_percent": 0.0}, "ground_state": {"method": "r²SCAN+rVV10", "program": "dft", "energy_above_hull_meV_per_atom": 277, "magnetic_order": "none"}, "notes_on_the_results": {"notes": ["Every transition is moved up by 1.05 eV, which makes the least direct gap 4.29 eV, as in HSE06. That is also its band gap.", "The transition across r²SCAN+rVV10's least direct gap, at the zone-boundary point k = (0.5, 0, 0), is weak: its Kane energy 2|p|²/m is 0.35 eV, as a mean over polarisations. The first transition at that point whose mean Kane energy is 1 eV or more lies 1.02 eV higher.", "Some polarisation reaches 1 per μm at 4.29 eV, and at 4.90 eV all of them do, a spread of 0.61 eV. The first polarisation lies at 23° from a and the last at 37° from b, 81° apart. In between, the strongest absorption falls back to 1.5 per μm, at 4.70 eV.", "Up to 11 eV, the mean ε₂, smoothed by 0.1 eV, has peaks of 0.51 at 4.4 eV, 5.4 at 5.7 eV and 1.6 at 8.0 eV."]}, "run_times": {"this_property": ["HSE06 single point with band energies (55 atoms, 12 k-points, bands at 10 k-points): 75 s on 16 vCPUs (Intel Xeon).", "r²SCAN+rVV10 single point with independent-particle optics (55 atoms, 36 k-points, 244 bands, k·p interpolation between the k-points): 99 s on 16 vCPUs (Intel Xeon).", "r²SCAN+rVV10 single point with independent-particle optics (55 atoms, 36 k-points, 1 k-point for the optics, 84 empty bands): 46 s on 16 vCPUs (Intel Xeon).", "Together these used 59 vCPU-minutes."]}}